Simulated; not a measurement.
{"formula": "Ba3Pu2O5S2", "space_group": "Cmcm", "property": "magnetic ground state among collinear orders", "method": {"name": "r²SCAN", "program": "dft", "known_error": "On compounds of Ce, Yb and the actinides in our tests, it told rightly whether a magnet has a net moment or is an antiferromagnet in 29 of 41, and gave moments to 30 of 43 that have no magnetic order."}, "notes": ["The moments are spins alone, and a site's is that within a sphere whose radius is about 0.4 of its atom's shortest bond.", "A label such as O1 counts that element's sites, in the structure's order.", "A partly filled 5f shell has several states in r²SCAN, and a calculation can end in one that is up to 0.1 eV per atom above the lowest, with another gap and another ranking of the magnetic orders. An order of the 5f electrons can distort a crystal far more here than it really does: in our tests it strained a cubic one by 3.5%.", "The moments on plutonium are the spins alone, without the orbital moment, which opposes the spin and is usually as large or larger. The real moments on plutonium, and their order, may be quite different, or they may vanish.", "r²SCAN puts the filled 5f levels of plutonium too high and the empty ones too low, so the real gap may be much wider than r²SCAN's, as it was by 1.5 to 2 eV in our tests of three dioxides."], "caution": "Some of these results are doubtful; see the notes after them.", "structure": {"cell": {"a": 25.238, "b": 6.267, "c": 6.243}, "sites": [["Ba", "4c", 0, 0.2444, 0.25], ["Ba", "8g", 0.1788, 0.272, 0.25], ["Pu", "8g", 0.0855, 0.749, 0.25], ["O", "4c", 0, 0.6877, 0.25], ["O", "8e", 0.0731, 0, 0], ["O", "8e", 0.4048, 0, 0], ["S", "8g", 0.1955, 0.7752, 0.25]], "relaxed_in": "r²SCAN", "starting_structure": "a calculated one from the Alexandria database"}, "values": {"magnetic_order": "ferromagnetic", "kind_of_order_is_decided_in_this_method": false, "net_moment_μB_per_formula_unit": 8.0, "magnetisation_T": 0.38, "site_moments_μB": {"Pu": 3.54, "O1": -0.03, "O2": -0.05, "O3": -0.05}, "list_of_orders": [{"order": "spins opposed in none of the Pu–Pu pairs at 4.32 Å, none at 4.41 Å, none at 4.43 Å and all at 8.87 Å", "energy_meV_per_magnetic_atom": -0.1}, {"order": "parallel spins", "energy_meV_per_magnetic_atom": 0}, {"order": "spins opposed in all of the Pu–Pu pairs at 4.32 Å, none at 4.41 Å, none at 4.43 Å and all at 8.87 Å", "energy_meV_per_magnetic_atom": 5.3}, {"order": "spins opposed in all of the Pu–Pu pairs at 4.32 Å, none at 4.41 Å, none at 4.43 Å and none at 8.87 Å", "energy_meV_per_magnetic_atom": 5.3}, {"order": "spins opposed in all of the Pu–Pu pairs at 4.32 Å, all at 4.41 Å, all at 4.43 Å and all at 8.87 Å", "energy_meV_per_magnetic_atom": 22}]}, "ground_state": {"method": "r²SCAN", "program": "dft", "energy_above_hull_meV_per_atom": null}, "notes_on_the_results": {"notes": ["By their coarse meshes of k-points, the list's energies can be several meV off.", "The crystal's relaxation began in space group I4/mmm with 12 atoms in the primitive cell, and didn't keep that symmetry.", "The magnetic order is undecided, since the lowest states are too close to rank with confidence. One of them has opposed spins and no net moment, and the values are for another. The pairs that O bridges at over 140° are Pu–O–Pu at 4.32 to 4.43 Å (160 to 167°).", "No state is clearly lower than this one, of those found from 18 collinear starts. The list's distances and energies, per Pu, are from rougher runs with fewer k-points, on the structure relaxed from parallel spins. With the full k-points, and relaxed only where that promised a gain, the best other state lies 0.1 meV per Pu lower. That is so slight that parallel spins are shown by convention. The list leaves out further states, from +6.4 up.", "The f electrons can settle in several states here, and a plain start needn't reach the lowest. So after a first relaxation and search of the magnetic orders, the DFT code searched for it, on coarse settings and with no symmetry imposed. The r²SCAN structure and order were then found again, starting from that search's orbitals. A lower state may still exist, as in a larger cell. The starts and orders that this record tells of are the second search's. Each search of the orbitals was also tried with a negligible U, of 10⁻⁶ eV, which can change where it ends. The crystal isn't compared with competing phases, since their orbitals weren't searched in that way. The ground state wasn't run with spin–orbit coupling, since such a run can't be started from chosen orbitals here."]}}